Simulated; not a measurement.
{"subject": "Segregation of C as an interstitial to the (101) twin boundary of NiSi (MnP type)", "series": ["Guests as interstitials at the (101) twin boundary of NiSi (MnP type), in which the guest changes", "C as an interstitial at the grain boundaries of NiSi (MnP type), in which the boundary changes"], "method": "Plane-wave PAW r²SCAN, at a cutoff of 480 eV, with no spin–orbit coupling, zero-point energy or entropy. The periodic cell has 224 sites and one guest for every 1.01 nm² of the boundary, 10.1 Å from its images. Its size is fixed, and its second boundary, whose atoms are held, is 13.3 Å away. The learned potential PET-MAD proposed forms at the boundary from 66 starts. r²SCAN relaxed 8 of those forms, mostly the likeliest to be lowest. The perfect crystal, in a cell of 96 sites, was searched likewise. The potential also started the guest on the host's sites, with that atom pushed into a hole or onto the face, and in further holes. Forms that DFT found lower from those are included. Throughout, the perfect crystal included, the guest is an added atom. It may prefer another sort of site, which isn't compared here. The boundary has more symmetry than the whole cell, so some of the forms that were relaxed may be near copies. Only the lowest of any that match is listed. A guest beside a vacancy wasn't tried, and a large one may lie lower there. Relaxations ran to 0.015 eV/Å, looser than the program's default, on 4 k-points with a Gaussian smearing of 0.25 eV. Each energy is a single point on 21 k-points, at a smearing of 0.15 eV, with a search for lower electronic states, extrapolated to no smearing. In those the program solves a few k-points and interpolates to the rest, which isn't its default, and the search's trials take a coarser mesh. The other cells' meshes are about as dense. The other methods are such single points on r²SCAN's lowest structures, scaled to their own volume of NiSi: PBEsol (390 eV, lengths × 0.9978) and RPBE (390 eV, lengths × 1.0162). Neighbours are an element's atoms up to 1.25 times as far as its nearest. A segregation energy is a form's energy less that of the guest's lowest form in the perfect crystal, so a negative one means that the boundary binds it. Whether the guest would dissolve or precipitate isn't tested.", "known_errors": "In our tests on 6 cases in conducting compounds, twice the area moved the lowest segregation energy by 0.03 eV on average (3% of the mean size, and at most 0.05 eV), and the change in the work of separation by 0.02 eV on average (2% of the mean size, and at most 0.03 eV). Harder searches on other potentials found a form over 0.05 eV lower, in the bulk or at the boundary, in 1 of 20 random cases, and on the faces in 1 of 20. The wider cells were of NiAl, RuAl and TiN, the searches were in those, ZrN and TaN, and neither had a silicide or an antisite. An added guest in a conducting compound has many forms. ", "lab_check": "Too few measurements could be compared to pass or fail our segregation energies in conducting compounds. Against the only one, a loosely measured free energy in NiAl, r²SCAN bound the guest too strongly, by 438% of the measured size.", "clean_boundary": {"method": "r²SCAN", "crystal": "MnP type", "disorientation_deg": 85.01, "energy_J_m2": 0.573, "excess_volume_A": 0.15, "work_of_separation_J_m2": 3.5, "roomiest_hole_radius_A": 2.06, "roomiest_hole_radius_in_the_bulk_A": 1.93, "repeat_in_coincidence_cells": 2, "found_by": "A search of 978 trials on interatomic potentials, ranked by the learned PET-MAD, varied the grains' slide, the boundary's number of atoms and its repeat, at the crystal's composition. r²SCAN relaxed the lowest candidates, and this is the lowest of those that ended soundly, or the simplest that ties with it."}, "doubts": ["Some of these results are doubtful; see the notes after them."], "in_the_perfect_crystal": [{"form": "interstitial", "r²SCAN": {"nearest_site_of_the_clean_cell_A": 1.54, "guest_to_neighbours_A": {"Si": [1.81, 1.9], "Ni": [1.9, 1.93, 1.99]}, "guest_Voronoi_volume_A3": 8.2, "largest_move_of_the_host_A": 0.4, "guest_Bader_charge_e": -2.1}}, {"form": "interstitial, with an atom or more of the host on another's site", "r²SCAN": {"site_without_the_guest": {"neighbours": "6 Si at a mean 2.34 Å and 4 Ni at a mean 2.67 Å", "Voronoi_volume_A3": 11.5}, "guest_to_the_pushed_atom_A": 2.02, "guest_off_that_site_A": 0.79, "guest_to_neighbours_A": {"Si": [1.91, 1.91, 2.12, 2.17], "Ni": [2.02, 2.05]}, "guest_Voronoi_volume_A3": 9.1, "largest_move_of_the_host_but_for_the_pushed_atom_A": 0.27, "guest_Bader_charge_e": -2.26, "above_the_lowest_eV": 0.18}}], "at_the_boundary": [{"form": "near a site of Ni, whose atom it has pushed into a hole, 1.7 Å from the plane", "r²SCAN": {"site_without_the_guest": {"neighbours": "6 Si at a mean 2.33 Å and 3 Ni at a mean 2.73 Å", "Voronoi_volume_A3": 11.8}, "guest_to_the_pushed_atom_A": 2.03, "guest_off_that_site_A": 0.99, "guest_to_neighbours_A": {"Si": [1.89, 1.89, 1.89, 2.02], "Ni": [2.03]}, "guest_Voronoi_volume_A3": 9.3, "largest_move_of_the_host_but_for_the_pushed_atom_A": 1.42, "guest_Bader_charge_e": -2.69, "segregation_energy_eV": -1.46}}, {"form": "interstitial, 0.1 Å from the plane", "r²SCAN": {"nearest_site_of_the_clean_cell_A": 1.59, "guest_to_neighbours_A": {"Si": [1.94], "Ni": [1.96, 1.96, 1.98, 2.14, 2.14]}, "guest_Voronoi_volume_A3": 8.9, "largest_move_of_the_host_A": 0.61, "guest_Bader_charge_e": -1.31, "segregation_energy_eV": -1.35}}, {"form": "near a site of Ni, whose atom it has pushed into a hole, 0.8 Å from the plane", "r²SCAN": {"site_without_the_guest": {"neighbours": "5 Si at a mean 2.34 Å and 5 Ni at a mean 2.67 Å", "Voronoi_volume_A3": 12.2}, "guest_to_the_pushed_atom_A": 2.0, "guest_off_that_site_A": 0.99, "guest_to_neighbours_A": {"Si": [1.85, 1.92, 2.09], "Ni": [1.98, 2.0]}, "guest_Voronoi_volume_A3": 10.1, "largest_move_of_the_host_but_for_the_pushed_atom_A": 0.94, "guest_Bader_charge_e": -2.08, "segregation_energy_eV": -1.12}}, {"form": "interstitial, 0.6 Å from the plane", "r²SCAN": {"nearest_site_of_the_clean_cell_A": 1.37, "guest_to_neighbours_A": {"Si": [1.85, 2.03, 2.03], "Ni": [2.01, 2.07, 2.07]}, "guest_Voronoi_volume_A3": 9.1, "largest_move_of_the_host_A": 0.59, "guest_Bader_charge_e": -2.03, "segregation_energy_eV": -1.06}}], "lowest_form": {"segregation_energy_eV": {"r²SCAN": -1.46, "RPBE": -1.26}, "agreement": "The methods agree on the sign. In r²SCAN and RPBE the boundary binds the guest. They span 0.20 eV, or 14% of the largest."}, "cohesion": {"method": "The cell is parted at the weakest cut that was found for the clean boundary (others may be as weak) by 13 Å of vacuum, with a dipole correction, and relaxed. The change in the work of separation is the guest's energy on the faces less that in its lowest form at the boundary (Rice and Wang's measure), so a positive one strengthens it and a negative one embrittles it. This is ideal brittle parting, with no plasticity, and it matters only as far as the guest gathers there. r²SCAN relaxed 5 of the potential's forms on the faces.", "lab_check": "Too few measurements could be compared to pass or fail our changes to cohesion in conducting compounds. r²SCAN had the right sign for 0 of 2 guests that mechanical tests find to strengthen NiAl's boundaries, or for 2 of 2 with the guest left where the cut finds it. No other compound was checked.", "doubts": ["Some of these results are doubtful; see the notes after them."], "with_the_guest_in_its_lowest_form_on_or_just_under_either_face": {"form": "added, 0.6 Å beneath the outermost plane of a face that ends in Ni and Si, though open to the vacuum, near a site of Ni, whose atom it has pushed out", "r²SCAN": {"site_without_the_guest": {"neighbours": "5 Si at a mean 2.30 Å and 1 Ni at a mean 2.57 Å"}, "guest_to_the_pushed_atom_A": 2.16, "guest_off_that_site_A": 0.61, "guest_to_neighbours_A": {"Si": [1.9, 1.9, 2.01], "Ni": [2.07, 2.16]}, "largest_move_of_the_host_but_for_the_pushed_atom_A": 0.65, "guest_Bader_charge_e": -2.2, "change_in_work_function_eV": 0.08, "segregation_energy_eV": -2.57}, "change_in_work_of_separation_eV_per_guest": {"r²SCAN": -1.12, "RPBE": -1.02}, "at_this_coverage": {"r²SCAN": {"J_m2": -0.18, "percent_of_the_clean_work": -5.1}}, "agreement": "The methods agree on the sign. In r²SCAN and RPBE it lowers the work of separation of the boundary. They span 0.10 eV, or 9% of the largest."}, "with_the_guest_left_where_that_cut_finds_it": "That cut misses the guest, which stays 2.3 Å under a face.", "notes_on_the_results": {"doubts": ["A form that counts on the faces moves three or more of the host's atoms by over 0.6 Å in this narrow cell, so its energy may depend on the coverage. ", "So its faces are metastable, and the value of a guest that disturbs them is unsure by up to about 1.3 eV."]}}, "structure": {"about": "The lowest form at the boundary, relaxed in r²SCAN, in Å, from the guest outwards. The boundary is normal to z.", "cell": [[6.689, 7.559, 0.0], [-6.689, 7.559, 0.0], [0.0, 0.0, 26.658]], "atoms": "C 0.00 0.00 0.00; Si -1.73 -0.72 -0.17; Si 1.73 -0.72 -0.16; Si 0.00 1.20 1.46; Si 0.00 -0.04 -2.02; Ni 0.00 -1.59 1.26; Si -1.68 2.45 -0.91; Si 1.69 2.45 -0.91; Ni 0.00 2.17 -2.45; Ni -2.24 -1.38 1.99; Ni 2.24 -1.38 1.99; Ni -1.65 -1.67 -2.36; Ni 1.66 -1.67 -2.35; Ni -1.93 2.43 1.35; Ni 1.93 2.43 1.35; Ni 1.62 -2.99 -0.05; Ni -1.62 -2.99 -0.05; Ni -3.31 0.93 -0.22; Ni 3.32 0.93 -0.22; Si 0.00 -3.22 -1.63; Ni -1.49 0.88 3.31; Ni 1.50 0.88 3.31; Si -3.37 0.58 2.00; Si 3.37 0.58 2.00; Si -3.33 -0.11 -2.21; Si 3.33 -0.11 -2.21; Ni -1.65 0.55 -3.76; Ni 1.65 0.54 -3.76; Si 0.00 -3.88 1.47; Si 0.00 3.92 1.47; Ni 0.00 -2.82 3.48; Si 0.00 4.33 -1.63; Si -1.64 -1.30 4.15; Si 1.65 -1.30 4.16; Ni -3.35 2.17 -2.48; Ni 3.35 2.17 -2.48; Si -3.35 -3.19 -1.56; Si 3.35 -3.19 -1.56; Ni 1.57 4.63 -0.04; Ni -1.57 4.64 -0.04; Si -3.37 -3.28 1.42; Si 3.37 -3.27 1.42; Ni 0.00 -3.17 -3.87; Si 0.00 0.58 4.97; Si -1.66 3.19 3.55; Si 1.66 3.19 3.55; Si -5.02 -0.61 -0.14; Si 5.02 -0.61 -0.14; Si -1.66 -1.65 -4.62; Si -1.68 2.81 -4.02; Si 1.66 -1.65 -4.63; Si 1.68 2.81 -4.03; Si 0.00 0.26 -5.36; Ni -4.83 -1.41 2.04; Ni 4.83 -1.41 2.04; Si 1.69 -5.13 -0.92; Si -1.69 -5.13 -0.92; Ni -1.92 -5.18 1.33; Ni 1.93 -5.18 1.33; Ni -3.37 -2.83 3.63; Ni 3.37 -2.83 3.63; Ni -5.00 -1.67 -2.35; Ni 5.01 -1.67 -2.35; Ni 0.00 4.39 -3.86; Si -1.68 -4.39 3.51; Si 1.68 -4.39 3.51; Si -3.31 0.63 4.86; Si 3.31 0.63 4.86; Ni 0.00 4.78 3.52; Ni 0.00 -5.42 -2.46; Ni 3.33 -3.16 -3.84; Ni -3.33 -3.16 -3.84; Ni 0.00 -1.62 5.79; Ni -5.14 0.87 3.40; Ni 5.14 0.87 3.40; Si 3.33 0.27 -5.34; Si -3.34 0.27 -5.34; Ni 5.02 0.54 -3.78; Ni -5.02 0.54 -3.79; Ni -1.67 2.12 5.71; Ni 1.67 2.12 5.72; Si -1.67 -4.75 -4.01; Si 1.67 -4.76 -4.03; Ni 0.00 -1.94 -6.20; Ni 0.00 -6.57 -0.13; Ni -1.67 1.77 -6.11; Ni 1.68 1.78 -6.15; Si 0.00 3.69 5.56; Si -5.01 -1.30 4.29; Si 5.01 -1.29 4.29; Si 0.00 -3.88 5.51; Si 0.00 3.36 -5.98; Ni -3.30 -1.56 5.81; Ni 3.30 -1.56 5.81; Si 5.02 -1.66 -4.62; Si -5.01 -1.67 -4.62; Ni 0.00 0.63 7.21; Ni -3.33 -1.93 -6.19; Ni 3.35 -1.93 -6.19; Si 0.00 -4.21 -5.97; Si -3.34 3.69 5.59; Si 3.34 3.69 5.59; Si -1.65 -0.96 7.35; Si 1.66 -0.97 7.37; Si -3.34 3.37 -5.96; Si 3.34 3.37 -5.96; Ni 0.01 0.28 -7.63; Si 0.00 7.44 -2.16; Si 0.00 7.52 1.89; Ni 3.33 0.62 7.18; Ni -3.33 0.62 7.18; Ni -1.66 -3.23 7.14; Ni 1.66 -3.23 7.14; Si 1.67 -1.29 -7.77; Ni -1.69 -5.44 5.72; Ni 1.69 -5.44 5.72; Ni 5.01 1.77 -6.11; Si -1.67 -1.29 -7.82; Ni -5.01 1.77 -6.15; Ni 3.34 0.28 -7.62; Ni -3.34 0.28 -7.62; Ni 0.00 5.95 5.83; Ni 0.00 5.62 -6.19; Si -1.67 2.14 7.98; Si 1.67 2.13 7.99; Ni -1.67 -3.54 -7.52; Ni 1.67 -3.58 -7.51; Ni -1.67 4.34 7.15; Ni 1.68 4.34 7.15; Si 0.00 -6.96 5.01; Ni 1.68 3.99 -7.51; Ni -1.67 4.03 -7.52; Si -1.67 1.82 -8.34; Si 1.67 1.78 -8.46; Si 5.00 -0.95 7.35; Si -5.00 -0.96 7.36; Si 0.00 -7.29 -5.36; Si 0.00 -0.41 9.32; Si -5.01 -1.28 -7.77; Si 5.02 -1.28 -7.82; Si 0.00 -3.51 8.72; Si 0.00 4.06 8.72; Ni 0.00 1.86 9.55; Si -1.68 -5.43 7.98; Si 0.00 3.72 -9.07; Si 1.68 -5.44 7.98; Ni -1.66 -2.00 9.46; Si 0.00 -3.84 -9.07; Ni 1.67 -1.99 9.50; Si 0.00 -0.77 -9.83; Si -3.34 -0.41 9.31; Si 5.02 1.81 -8.34; Si 3.34 -0.41 9.31; Si 3.34 -3.50 8.71; Si -3.34 -3.50 8.71; Si -5.01 1.78 -8.46; Ni 0.00 -6.94 7.23; Ni -0.13 1.55 -9.95; Ni 1.67 -2.33 -9.74; Ni -3.33 1.85 9.55; Ni 3.35 1.85 9.55; Ni -1.67 -2.37 -9.87; Si 3.34 3.72 -9.07; Si -3.35 3.72 -9.07; Si -3.34 -0.76 -9.83; Si 3.35 -0.76 -9.83; Ni 0.01 -7.28 -7.62; Ni -3.22 1.55 -9.95; Ni 3.47 1.55 -9.95; Ni 1.67 0.21 10.87; Ni -1.67 0.25 10.87; Ni -1.68 5.57 9.46; Ni 0.00 -5.71 9.55; Ni 1.68 5.57 9.50; Ni 1.67 5.23 -9.74; Ni -1.67 5.19 -9.87; Si 1.67 2.50 11.12; Ni 0.01 -3.50 10.98; Si -1.67 2.50 11.18; Ni -0.13 -6.01 -9.95; Si 1.67 1.88 -11.35; Ni 0.01 4.06 10.98; Si 0.00 7.14 9.33; Si -1.67 2.54 -11.44; Ni 0.27 -3.76 -11.31; Ni 0.27 3.80 -11.31; Si 0.00 6.79 -9.83; Ni -5.01 0.21 10.87; Si -1.67 -1.96 11.69; Ni 5.01 0.24 10.87; Ni 3.34 -3.50 10.98; Ni 0.27 0.02 -12.00; Ni -3.35 -3.50 10.98; Si -1.67 -1.24 -11.86; Si 1.67 -1.99 11.81; Si 1.67 -1.90 -11.95; Ni 3.08 -3.76 -11.31; Ni 3.08 3.80 -11.31; Si 1.67 -5.06 11.12; Si -1.67 -5.06 11.18; Ni 3.08 0.02 -12.00; Si 0.00 -0.06 12.42; Ni -3.61 0.02 -12.00; Si -5.02 1.88 -11.35; Si -1.67 -5.01 -11.44; Si 3.34 -0.06 12.42; Si -3.35 -0.06 12.42; Si 5.02 -1.23 -11.86; Si -1.67 5.60 11.69; Si 1.68 5.56 11.81; Ni 1.67 1.45 13.10; Si 1.67 5.66 -11.95; Ni -1.67 1.41 13.23; Ni -0.13 -2.23 13.31; Si 0.00 3.02 13.18; Ni -6.42 0.02 -12.00; Ni -3.22 -2.23 13.31; Si -3.34 3.02 13.18; Ni 3.47 -2.23 13.31; Si 3.35 3.02 13.18; Si 0.00 -4.54 13.18; Ni -5.01 1.45 13.10; Ni 5.02 1.41 13.23; Ni -0.13 5.33 13.31; Si 0.00 7.50 12.42"}, "notes_on_the_results": {"doubts": ["In PBEsol, at the boundary, there's no value. Another form or spin state lies over 0.05 eV below r²SCAN's lowest there, in that method."]}, "run_times": ["relaxations with the learned potential PET-MAD, which propose the guest's sites, 4 runs (96 to 224 atoms): 139 to 879 s each on 16 vCPUs (AMD EPYC, Intel Xeon).", "r²SCAN relaxation, 6 runs (96 to 97 atoms): 98 to 282 s each on 8 vCPUs (AMD EPYC).", "r²SCAN single point, with a search for lower electronic states, in the DFT code, 3 runs (96 to 97 atoms): 336 to 640 s each on 8 vCPUs (AMD EPYC).", "PBEsol stresses of the perfect crystal, for its lattice, in the DFT code (8 atoms): 54 s on 16 vCPUs (AMD EPYC).", "PBEsol single point, with a search for lower electronic states, in the DFT code, 2 runs (96 to 97 atoms): 244 to 295 s each on 8 vCPUs (AMD EPYC).", "RPBE stresses of the perfect crystal, for its lattice, in the DFT code (8 atoms): 49 s on 16 vCPUs (AMD EPYC).", "RPBE single point, with a search for lower electronic states, in the DFT code, 2 runs (96 to 97 atoms): 205 to 263 s each on 8 vCPUs (AMD EPYC).", "r²SCAN relaxation, 9 runs (224 to 225 atoms): 14 to 26 s each on one H200.", "r²SCAN relaxation, 6 runs (225 atoms): 190 to 758 s each on 16 vCPUs (AMD EPYC).", "r²SCAN single point, with a search for lower electronic states, in the DFT code, 6 runs (224 to 225 atoms): 51 to 81 s each on one H200.", "r²SCAN relaxation, 20 runs (224 to 225 atoms): 12 to 30 s each on one H100.", "r²SCAN single point, with a search for lower electronic states, in the DFT code, 3 runs (225 atoms): 57 to 86 s each on one H100.", "PBEsol single point, with a search for lower electronic states, in the DFT code, 3 runs (225 atoms): 38 to 47 s each on one H100.", "PBEsol single point, with a search for lower electronic states, in the DFT code, 2 runs (224 atoms): 27 to 46 s each on one H200.", "RPBE single point, with a search for lower electronic states, in the DFT code, 3 runs (225 atoms): 34 to 48 s each on one H100.", "RPBE single point, with a search for lower electronic states, in the DFT code, 2 runs (224 atoms): 28 to 44 s each on one H200."]}